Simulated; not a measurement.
{"material": "amorphous SiO₂/largely crystalline HfO₂ with an oxide layer of 50% Ce and 50% Gd, at 10.9×10¹⁴ cations/cm²", "family": "thinner and thicker dipole layers between amorphous silica and largely crystalline hafnia", "design": {"dopant": "Ce", "codopant": "Gd", "share": 50, "cations": 12}, "added_cations_1e14_per_cm2": {"Ce": 5.44, "Gd": 5.44}, "method": "Learned potentials made this structure. NEP89 quenched the two films, and PET-MAD relaxed them, and then, with every mass set to 25 u, melted the middle of the stack at 5000 K, held it at 3200 K for 4.5 ps, cooled it to 1400 K in 9 ps and then to 100 K, and relaxed it. r²SCAN in VASP at 420 eV (PAW, Γ point, dipole correction) then relaxed it for up to 12 steps, towards 0.12 eV/Å. Atoms tagged 0 stayed where the potentials put them, and those tagged 2 moved as one body. A threshold shift is the vacuum step of a blank, which is the same stack with a layer of HfO₂, less this stack's. The learned potential is poor for open 4f shells, so it melted Y in place of Gd, and only the DFT relaxation tells the two apart. There Gd is trivalent, with its 4f electrons held in the core, so their levels are left out of the gap. Our DFT code has no PAW file of Eu, Gd or Yb with 4f in the core, so VASP calculated these cells. The undoped ones are our DFT code's. The blank's layer has as many cations as this one. What HSE06 adds to the blank is taken from a blank with eight. No cell was tested for whether bonds still join the silica to the hafnia.", "check_against_measurements": "At this dose the method failed its check. With La, Al and Y, mean shifts from the blank were 0.37 V off, where predicting no shift gives 0.29, though the three came out in the measured order. From the stack with no layer, which wasn't the check's zero, they were 0.20 V off. The measured values were interpolated or scaled from other doses, and the other elements and quantities are unchecked at this one. No measured shift was compared for Ce. Measured with Gd alone, in other stacks: about −0.35 V from a cap of unknown dose, though +0.11 V without the gate's silicon overlayer (Caraveo-Frescas et al., Applied Physics Letters, 2012).", "limits": "There is no silicon channel, gate metal or fixed charge, and the layer was put at the interface by hand. The potentials have no explicit long-range electrostatics. PET-MAD's energies favour large dipoles more than r²SCAN's do, so it probably exaggerates differences between layers. The slab's free faces can set its gap. The melt's height is fixed by an assumed volume for each oxide, which the added thickness mostly repeats.", "note": "This is one small glass. Its step scatters from glass to glass by 0.6 to 1.2 V, depending on the layer, so only the mean of many is a prediction. A state's shares are of its weight inside VASP's PAW spheres, and another division would give other shares.", "zero_of_the_shifts": "The blank only adds HfO₂ to HfO₂, which should shift nothing, yet its vacuum step lies 0.41 ± 0.05 V from that of the stack with no layer, for an unknown cause. So the zero of these shifts is unsure by about that much, and those from the blank were mostly more negative than the measured ones.", "threshold_shift_of_all_cells_V": {"mean": -0.702, "standard_error": 0.07, "cells": 125, "mean_from_the_stack_with_no_layer": -0.285}, "r2SCAN": {"vacuum_step_hafnia_less_silica_eV": -0.533, "slab_gap_eV": 1.438, "highest_filled_state_shares": {"Si": 0.0, "O": 0.89, "Hf": 0.03, "Gd": 0.02, "Ce": 0.07}, "lowest_empty_state_shares": {"Si": 0.0, "O": 0.01, "Hf": 0.0, "Gd": 0.0, "Ce": 0.99}, "threshold_shift_V": -0.512, "largest_force_left_eV_per_angstrom": 0.205, "dopants": {"Ce": {"effective_coordination_number": 5.16, "oxygen_bond_angstrom": 2.244, "share_of_its_oxygens_on_Si": 0.2, "share_of_its_oxygens_on_Hf": 0.48}, "Gd": {"effective_coordination_number": 5.32, "oxygen_bond_angstrom": 2.295, "share_of_its_oxygens_on_Si": 0.44, "share_of_its_oxygens_on_Hf": 0.3}}, "Si_O_Si_bridges": 42, "oxygens_on_one_Si": 12, "O_O_bonds": 0}, "structure_from_the_learned_potentials": {"cell_angstrom": [10.5, 10.5, 31.0], "elements": "Si O O Si Si Si Si O O Si Si O Si O O O O O O Si O O Si O O O O Si O Si O Si O O O O O O Si O O O Si O Si O Si Si O Si O Si Si O O Si O O O O O O O Si O Si O O O O O O O O O Hf Hf Hf O O O Hf O Hf O Hf O Hf Hf Hf O O O Hf O O Hf Hf O O Hf Hf O O O Hf O O Hf O O Hf O O O O O Hf Hf O O Hf O O Hf O O Hf Hf O O O O O O O O O O O Hf O O O O O Gd Gd O O O O O O O O Ce O O O Gd O Gd O O O Ce Ce O Ce O O Gd O Gd Ce Ce", "tags": "000110000011010101110110011001011111011101001111100011011110010010101010121212222212222122112112112121211122111211212122112212222111211211211122111111111111111111111111111111111", "positions_angstrom": [[0.76, 0.581, 6.003], [4.452, 4.374, 8.169], [8.65, 3.185, 6.892], [3.977, 2.374, 11.191], [9.644, 4.124, 10.728], [4.683, 7.5, 6.702], [5.706, 1.906, 6.095], [0.191, 9.733, 6.71], [2.17, 0.05, 5.35], [8.631, 1.666, 6.303], [6.327, 7.164, 10.662], [4.737, 7.152, 10.42], [9.533, 9.768, 7.852], [0.166, 5.148, 14.029], [4.379, 6.017, 6.09], [8.722, 5.214, 11.481], [1.183, 1.844, 6.928], [0.745, 0.455, 11.671], [6.423, 6.188, 11.962], [8.15, 1.436, 11.633], [5.341, 3.475, 5.831], [5.358, 9.926, 9.466], [7.827, 5.715, 12.753], [3.704, 10.429, 7.605], [3.813, 7.754, 8.058], [5.481, 10.171, 12.34], [0.075, 8.422, 11.455], [9.352, 4.511, 7.496], [2.787, 3.875, 6.192], [1.256, 5.009, 12.829], [4.206, 8.718, 5.712], [9.812, 0.185, 15.472], [10.151, 9.969, 9.351], [4.475, 2.85, 15.107], [7.756, 1.585, 13.171], [6.938, 1.007, 10.622], [7.197, 1.58, 5.553], [6.933, 8.641, 11.01], [3.207, 4.35, 9.249], [7.324, 4.518, 13.71], [8.646, 0.603, 7.545], [3.542, 3.877, 10.748], [1.56, 3.396, 7.14], [2.054, 3.38, 8.685], [3.413, 7.26, 9.516], [0.603, 4.283, 11.468], [1.631, 8.012, 11.709], [1.972, 0.258, 12.704], [2.363, 8.204, 10.271], [7.62, 7.162, 7.851], [9.89, 1.242, 5.31], [4.726, 0.668, 8.636], [6.145, 10.091, 10.884], [3.036, 1.286, 11.969], [8.622, 8.436, 7.848], [10.206, 9.922, 10.966], [7.126, 6.708, 9.331], [4.156, 1.654, 9.762], [5.079, 2.681, 12.318], [9.582, 4.357, 9.092], [0.354, 4.46, 6.86], [2.308, 9.151, 12.658], [4.675, 0.869, 5.376], [4.265, 4.461, 6.544], [8.844, 10.421, 11.66], [3.661, 10.243, 5.98], [2.65, 5.848, 9.382], [8.454, 5.859, 7.267], [2.566, 4.274, 13.445], [5.608, 1.663, 7.712], [9.054, 2.616, 11.006], [6.298, 7.531, 6.964], [10.152, 8.738, 22.06], [6.565, 1.534, 25.688], [5.191, 5.458, 15.644], [5.127, 1.533, 24.162], [6.12, 1.592, 20.175], [10.382, 5.029, 24.158], [6.239, 10.282, 23.875], [9.01, 5.027, 25.626], [3.713, 6.789, 23.683], [10.377, 1.533, 24.159], [6.278, 8.338, 18.188], [5.125, 8.534, 24.168], [3.711, 10.286, 23.68], [7.712, 10.282, 25.26], [8.972, 3.273, 23.675], [3.657, 6.687, 21.491], [7.715, 6.781, 25.26], [7.716, 3.278, 25.258], [1.872, 8.581, 18.55], [2.01, 0.194, 20.59], [3.754, 8.538, 25.64], [1.018, 4.962, 20.387], [7.635, 4.992, 21.882], [8.965, 6.783, 23.676], [3.638, 10.146, 21.59], [8.767, 10.36, 21.483], [1.313, 8.534, 25.687], [10.165, 4.917, 21.998], [2.462, 6.783, 25.265], [8.76, 3.213, 21.542], [6.248, 3.281, 23.867], [7.74, 8.388, 21.414], [8.107, 6.053, 19.679], [3.618, 3.441, 21.571], [0.999, 3.281, 23.867], [6.571, 5.029, 25.688], [2.017, 9.529, 16.84], [5.985, 0.236, 14.951], [5.299, 6.812, 20.256], [2.464, 3.281, 25.261], [0.51, 5.324, 18.371], [10.051, 1.534, 21.942], [0.992, 6.783, 23.874], [4.953, 8.579, 22.029], [0.99, 10.284, 23.874], [8.89, 6.673, 21.49], [2.46, 10.284, 25.264], [9.006, 8.533, 25.63], [10.045, 3.398, 19.863], [6.18, 8.673, 20.175], [3.755, 1.534, 25.636], [3.72, 3.28, 23.679], [6.323, 5.015, 20.29], [6.24, 6.784, 23.877], [1.319, 5.03, 25.687], [10.376, 8.534, 24.16], [5.131, 5.03, 24.163], [5.754, 1.607, 18.109], [7.357, 3.516, 16.604], [7.469, 3.233, 19.863], [8.962, 10.284, 23.673], [4.938, 5.006, 22.018], [4.597, 1.548, 21.912], [6.566, 8.532, 25.69], [2.723, 6.086, 19.746], [7.356, 10.43, 19.89], [1.313, 1.536, 25.689], [4.848, 10.248, 20.006], [0.902, 8.751, 20.368], [4.928, 3.4, 20.03], [3.759, 5.032, 25.632], [9.005, 1.528, 25.633], [0.104, 10.168, 16.757], [9.683, 9.376, 14.457], [4.846, 4.524, 13.709], [2.228, 6.295, 17.634], [6.09, 5.178, 18.23], [10.415, 1.535, 14.757], [2.76, 4.242, 16.881], [1.713, 6.555, 12.371], [0.12, 6.887, 20.411], [1.937, 1.359, 17.452], [2.483, 8.375, 21.561], [7.476, 1.561, 21.785], [5.197, 3.616, 17.076], [6.971, 8.512, 15.53], [8.277, 0.624, 15.784], [10.054, 10.22, 19.865], [10.052, 7.094, 14.984], [3.991, 9.756, 16.643], [6.654, 6.709, 16.695], [1.549, 7.731, 16.004], [2.397, 5.07, 21.967], [2.306, 0.63, 14.248], [1.652, 2.848, 15.776], [0.835, 1.538, 19.364], [10.155, 3.378, 16.575], [6.02, 10.214, 17.029], [2.108, 3.106, 20.284], [8.394, 7.042, 13.478], [8.506, 2.831, 14.914], [8.788, 6.212, 16.528], [4.499, 1.099, 13.82], [7.469, 9.576, 13.881], [8.956, 4.544, 17.985]]}, "structure_after_r2SCAN": {"cell_angstrom": [10.5, 10.5, 31.0], "elements": "Si O O Si Si Si Si O O Si Si O Si O O O O O O Si O O Si O O O O Si O Si O Si O O O O O O Si O O O Si O Si O Si Si O Si O Si Si O O Si O O O O O O O Si O Si O O O O O O O O O Hf Hf Hf O O O Hf O Hf O Hf O Hf Hf Hf O O O Hf O O Hf Hf O O Hf Hf O O O Hf O O Hf O O Hf O O O O O Hf Hf O O Hf O O Hf O O Hf Hf O O O O O O O O O O O Hf O O O O O Gd Gd O O O O O O O O Ce O O O Gd O Gd O O O Ce Ce O Ce O O Gd O Gd Ce Ce", "tags": "000110000011010101110110011001011111011101001111100011011110010010101010121212222212222122112112112121211122111211212122112212222111211211211122111111111111111111111111111111111", "positions_angstrom": [[0.76, 0.581, 6.003], [4.452, 4.374, 8.169], [8.65, 3.185, 6.892], [4.045, 2.313, 11.26], [9.704, 4.108, 10.687], [4.683, 7.5, 6.702], [5.706, 1.906, 6.095], [0.191, 9.733, 6.71], [2.17, 0.05, 5.35], [8.631, 1.666, 6.303], [6.352, 7.218, 10.648], [4.758, 7.213, 10.438], [9.533, 9.768, 7.852], [0.17, 5.039, 13.974], [4.379, 6.017, 6.09], [8.777, 5.178, 11.452], [1.183, 1.844, 6.928], [0.821, 0.438, 11.642], [6.498, 6.257, 11.945], [8.227, 1.493, 11.563], [5.341, 3.475, 5.831], [5.455, 9.93, 9.388], [7.925, 5.787, 12.693], [3.704, 10.429, 7.605], [3.813, 7.754, 8.058], [5.444, 10.154, 12.26], [0.077, 8.433, 11.419], [9.352, 4.511, 7.496], [2.787, 3.875, 6.192], [1.273, 4.973, 12.779], [4.206, 8.718, 5.712], [10.025, 0.338, 15.322], [10.227, 9.979, 9.307], [4.619, 2.869, 15.044], [7.99, 1.731, 13.1], [6.961, 1.05, 10.623], [7.197, 1.58, 5.553], [6.991, 8.687, 10.984], [3.233, 4.31, 9.275], [7.408, 4.651, 13.702], [8.646, 0.603, 7.545], [3.626, 3.81, 10.751], [1.56, 3.396, 7.14], [2.054, 3.38, 8.685], [3.438, 7.247, 9.517], [0.675, 4.273, 11.399], [1.628, 8.005, 11.668], [2.006, 0.224, 12.729], [2.342, 8.171, 10.227], [7.62, 7.162, 7.851], [9.89, 1.242, 5.31], [4.726, 0.668, 8.636], [6.166, 10.13, 10.836], [3.041, 1.354, 12.142], [8.622, 8.436, 7.848], [10.269, 9.944, 10.915], [7.127, 6.717, 9.326], [4.116, 1.534, 9.836], [5.19, 2.6, 12.33], [9.582, 4.357, 9.092], [0.354, 4.46, 6.86], [2.347, 9.12, 12.6], [4.675, 0.869, 5.376], [4.265, 4.461, 6.544], [8.891, 10.456, 11.55], [3.661, 10.243, 5.98], [2.708, 5.816, 9.444], [8.454, 5.859, 7.267], [2.611, 4.291, 13.389], [5.608, 1.663, 7.712], [9.168, 2.583, 10.854], [6.298, 7.531, 6.964], [10.587, 8.895, 21.684], [6.985, 1.7, 25.311], [5.188, 5.635, 15.492], [5.547, 1.699, 23.785], [6.541, 1.723, 19.87], [10.802, 5.194, 23.781], [6.659, 10.448, 23.498], [9.43, 5.193, 25.249], [4.133, 6.954, 23.305], [10.797, 1.698, 23.782], [6.574, 8.435, 17.902], [5.544, 8.7, 23.79], [4.131, 10.452, 23.302], [8.132, 10.447, 24.883], [9.391, 3.439, 23.297], [4.061, 6.872, 21.175], [8.135, 6.946, 24.883], [8.135, 3.444, 24.881], [2.338, 8.806, 18.17], [2.394, 0.367, 20.259], [4.174, 8.704, 25.263], [1.459, 5.169, 20.051], [8.051, 5.172, 21.532], [9.385, 6.949, 23.298], [4.031, 10.319, 21.232], [9.197, 10.485, 21.123], [1.733, 8.699, 25.31], [10.584, 5.122, 21.644], [2.882, 6.949, 24.887], [9.154, 3.396, 21.205], [6.668, 3.447, 23.49], [8.162, 8.553, 21.081], [8.393, 6.231, 19.301], [4.006, 3.579, 21.228], [1.418, 3.446, 23.49], [6.99, 5.195, 25.31], [2.394, 9.738, 16.401], [6.516, 0.367, 14.673], [5.744, 6.99, 20.071], [2.884, 3.446, 24.884], [1.035, 5.488, 18.013], [10.475, 1.702, 21.532], [1.411, 6.948, 23.497], [5.355, 8.79, 21.688], [1.409, 10.45, 23.496], [9.285, 6.839, 21.136], [2.88, 10.45, 24.887], [9.426, 8.699, 25.253], [10.446, 3.633, 19.574], [6.572, 8.826, 19.883], [4.175, 1.699, 25.259], [4.14, 3.445, 23.301], [6.661, 5.154, 19.986], [6.66, 6.95, 23.499], [1.738, 5.196, 25.31], [10.796, 8.699, 23.783], [5.551, 5.196, 23.786], [6.208, 1.749, 17.809], [7.616, 4.104, 16.476], [7.837, 3.431, 19.543], [9.381, 10.449, 23.296], [5.334, 5.114, 21.657], [5.026, 1.7, 21.566], [6.986, 8.698, 25.313], [3.121, 6.346, 19.443], [7.76, 10.562, 19.54], [1.733, 1.702, 25.311], [5.26, 10.411, 19.659], [1.339, 8.885, 19.958], [5.297, 3.486, 19.682], [4.179, 5.198, 25.255], [9.425, 1.693, 25.256], [0.458, 10.222, 16.464], [9.81, 9.554, 14.268], [4.96, 4.541, 13.61], [2.822, 6.479, 17.268], [5.933, 5.448, 18.062], [10.604, 1.671, 14.538], [3.05, 4.257, 16.723], [1.63, 6.573, 12.403], [0.465, 7.052, 20.0], [2.266, 1.447, 17.184], [2.903, 8.55, 21.176], [7.919, 1.712, 21.418], [5.35, 3.716, 17.012], [7.175, 8.545, 15.332], [8.6, 0.847, 15.914], [10.461, 10.346, 19.508], [10.418, 7.265, 14.772], [4.353, 10.181, 16.067], [6.97, 6.636, 16.448], [1.963, 7.883, 15.656], [2.822, 5.232, 21.61], [2.322, 0.425, 14.32], [1.887, 2.939, 15.581], [1.166, 1.709, 19.105], [10.462, 3.356, 16.507], [6.512, 10.326, 16.787], [2.491, 3.282, 19.947], [8.573, 7.121, 13.33], [8.715, 3.022, 14.83], [9.228, 6.476, 16.34], [4.597, 0.923, 13.996], [7.668, 9.481, 13.586], [9.435, 4.792, 17.779]]}, "run_times": ["melt and quench of 2 cells with the learned potential PET-MAD, 64 runs (177 atoms): 2,506 to 5,642 s each on 4 vCPUs (AMD EPYC, Intel Xeon).", "r²SCAN relaxation in VASP, 128 runs (177 atoms): 2,319 to 20,330 s each on 16 vCPUs (AMD EPYC, Intel Xeon).", "HSE06 single point in VASP, 4 runs (177 atoms): 1,984 to 5,320 s each on 16 vCPUs (AMD EPYC)."]}